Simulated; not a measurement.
{"formula": "Sc2Rh5Si3", "space_group": "Cmc2_1", "property": "electric field gradients and quadrupole couplings", "method": {"name": "r²SCAN", "program": "dft", "known_error": "In our tests on 74 crystals, 83 quadrupole couplings of various elements lay typically 10% from the measured ones, and within 25% four times in five, though small ones can be far off."}, "notes": ["The gradients are for atoms at rest. Vzz is the tensor's principal value of largest size. A coupling is the size of eQVzz/h, for the isotope's tabulated quadrupole moment Q (Stone, IAEA, INDC(NDS)-0833, 2021). A site's number counts its element's sites in the structure's order."], "caution": "Some of these results are doubtful; see the notes after them.", "structure": {"cell": {"a": 3.937, "b": 23.482, "c": 6.361}, "sites": [["Sc", "4a", 0, 0.019, 0], ["Sc", "4a", 0, 0.3258, 0.0141], ["Rh", "4a", 0, 0.0979, 0.3574], ["Rh", "4a", 0, 0.2072, 0.8165], ["Rh", "4a", 0, 0.208, 0.2384], ["Rh", "4a", 0, 0.3716, 0.5271], ["Rh", "4a", 0, 0.4449, 0.1594], ["Si", "4a", 0, 0.1097, 0.7493], ["Si", "4a", 0, 0.2708, 0.5267], ["Si", "4a", 0, 0.4545, 0.7864]], "relaxed_in": "r²SCAN", "starting_structure": "a calculated one from the Alexandria database"}, "values": {"sites": {"Sc1": {"Vzz_1e21_V_per_m2": -1.22, "asymmetry": 0.04, "Vzz_axis": "at 15° to its shortest bond (to Si)", "isotope": "45Sc", "quadrupole_coupling_size_MHz": 6.5, "highest_NQR_line_MHz": 1.39}, "Sc2": {"Vzz_1e21_V_per_m2": -2.16, "asymmetry": 0.88, "Vzz_axis": "along a", "isotope": "45Sc", "quadrupole_coupling_size_MHz": 11.5, "highest_NQR_line_MHz": 2.26}, "Rh1": {"Vzz_1e21_V_per_m2": 2.95, "asymmetry": 0.49}, "Rh2": {"Vzz_1e21_V_per_m2": -1.83, "asymmetry": 0.17}, "Rh3": {"Vzz_1e21_V_per_m2": 2.52, "asymmetry": 0.77}, "Rh4": {"Vzz_1e21_V_per_m2": 2.3, "asymmetry": 0.19}, "Rh5": {"Vzz_1e21_V_per_m2": -6.21, "asymmetry": 0.46}, "Si1": {"Vzz_1e21_V_per_m2": 1.73, "asymmetry": 0.96}, "Si2": {"Vzz_1e21_V_per_m2": -1.04, "asymmetry": 0.97}, "Si3": {"Vzz_1e21_V_per_m2": -1.24, "asymmetry": 0.83}}}, "ground_state": {"method": "r²SCAN", "program": "dft", "energy_above_hull_meV_per_atom": 42, "magnetic_order": "none"}, "notes_on_the_results": {"notes": ["At Rh1, Rh2, Rh3, Rh4, Rh5, Si1, Si2 and Si3, a coarser mesh of k-points may change the gradient by up to a quarter, or by 0.04 × 10²¹ V/m² where it is small.", "Where the asymmetry is near 1, Vzz's sign and axis say little."]}, "run_times": {"this_property": ["r²SCAN single point with electric field gradients, 2 runs (20 atoms): 39 s (360 k-points) and 56 s (864 k-points) on 16 vCPUs (AMD EPYC)."]}}